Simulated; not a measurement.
{"formula": "Ti5Rh6Cu", "space_group": "Immm", "property": "orbital make-up of the electronic states", "method": {"name": "r²SCAN, with Löwdin's projections of the states", "program": "our DFT code", "known_error": "In our tests on 61 crystals, our DFT code and VASP agreed within 0.05 eV on a centre and 1 point on a share nine times in ten, but another choice of orbitals often changes a share by 10 to 60% of itself, and typically moves a centre by 0.1 eV, or by 0.3 for an early metal's d and 0.7 for a metal's p."}, "notes": ["Our DFT code projects the states on free atoms' orbitals, made orthogonal by Löwdin's method, and our own script averages over energy, so counts and shares are approximate.", "A shell's centre is the mean energy of the middle 80% of its filled states, over all its element's atoms, and its marks are the means around their 10% and 90% points. Its count includes its share of the bonds, so a formally empty shell has one too.", "Energies are from the Fermi level, and states are counted down to −12 eV, or −17 for Ti 3d. A shell may have gaps between its marks, so its centre is a mean and needn't be a level. Weight in a distant band can pull a mark far out, and the centre too.", "Densities of states are of both spins, and are converged to about 5%, except beside narrow peaks and in dips. Those at the Fermi level are averaged over about 0.1 eV, so beside a steep edge they take in its tail.", "The rest of the states lies in shells that aren't named, such as most elements' outer s, or in no orbital, as between the atoms. Most metals' empty p shells aren't projected on, so their neighbours' counts and shares take in part of that weight."], "structure": {"cell": {"a": 4.176, "b": 6.658, "c": 12.42}, "sites": [["Ti", "2a", 0, 0, 0], ["Ti", "4i", 0, 0, 0.3533], ["Ti", "4j", 0.5, 0, 0.1773], ["Rh", "4h", 0, 0.2721, 0.5], ["Rh", "8l", 0, 0.2368, 0.1687], ["Cu", "2d", 0.5, 0, 0.5]], "relaxed_in": "r²SCAN", "starting_structure": "a calculated one from the Alexandria database"}, "values": {"filled_shells": {"Ti 3d": {"electrons_per_atom": 2.7, "centre_eV": -2.94, "lower_mark_eV": -5.0, "upper_mark_eV": -0.5}, "Rh 4d": {"electrons_per_atom": 8.3, "centre_eV": -3.46, "lower_mark_eV": -5.0, "upper_mark_eV": -1.7}, "Cu 3d": {"electrons_per_atom": 9.7, "centre_eV": -3.0, "lower_mark_eV": -4.4, "upper_mark_eV": -1.8}}, "states_at_the_fermi_level_per_eV_per_atom": 0.72, "mean_states_per_eV_per_atom_in_ranges_from_the_fermi_level": {"−1.5 to 0 eV": 0.51, "−0.3 to 0 eV": 0.56, "0 to 0.3 eV": 1.0, "0 to 1.5 eV": 1.44}, "shares_at_the_fermi_level_percent": {"Ti 3d": 58, "Rh 4d": 28, "Cu 3d": 2, "the rest": 13}, "states_at_the_fermi_level_per_eV_per_atom_of_its_element": {"Ti 3d": 1.01, "Rh 4d": 0.4, "Cu 3d": 0.14}}, "ground_state": {"method": "r²SCAN", "program": "our DFT code", "energy_above_hull_meV_per_atom": 15, "magnetic_order": "none"}, "notes_on_the_results": {"notes": ["Within 1.5 eV of the Fermi level the density of states, per eV and atom and averaged over about 0.1 eV, is highest (1.91) at +1.00 eV. Within 1.5 eV of the Fermi level it is lowest (0.33) at −0.70 eV."]}, "run_times": {"this_property": ["Our DFT code, r²SCAN single point with density of states (12 atoms, 9×9×9 k-mesh, 17×17×17 k-mesh for the density of states): 75 s on 16 vCPUs (AMD EPYC)."]}}